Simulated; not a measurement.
{"formula": "Sc2Ge2O7", "space_group": "C2/m", "property": "point defect", "of": {"defect": "Cl on O's site", "site": ["O", "2c", 0, 0, 0.5]}, "method": {"name": "HSE06 supercell at one k-point, with the atoms held where r²SCAN left them after a search in PBEsol, and corrected for its size", "program": "VASP 6.6.1, with our DFT code for the band gap and the permittivities, and pydefect 0.10.1 for the correction", "known_error": "Twenty donors' levels were 0.13 eV from measured ones on average, but the eight deeper than 0.1 eV were 0.3 off and the worst 1.2."}, "notes": ["Only the nearest neighbours are listed, so longer bonds may be left out.", "The remaining notes are on the crystal's structure and ground state.", "The gap in r²SCAN is typically 20 to 30% too narrow, by our tests."], "caution": "Some of these results are doubtful; see the notes after them.", "structure": {"cell": {"a": 6.569, "b": 8.696, "c": 4.921, "beta": 102.68}, "sites": [["Sc", "4g", 0, 0.3093, 0], ["Ge", "4i", 0.2369, 0, 0.4039], ["O", "2c", 0, 0, 0.5], ["O", "4i", 0.4128, 0, 0.7296], ["O", "8j", 0.2382, 0.1669, 0.2046]], "relaxed_in": "r²SCAN", "starting_structure": "a calculated one from the Open Quantum Materials Database"}, "values": {"host_band_gap_eV": 6.33, "stable_charges": null, "transition_levels": [{"charges": "+1/-1", "above_valence_band_eV": null, "below_conduction_band_eV": null}]}, "ground_state": {"method": "r²SCAN", "program": "our DFT code", "energy_above_hull_meV_per_atom": 11, "magnetic_order": "none"}, "notes_on_the_results": {"notes": ["The perfect crystal gains by a distortion that a defect or a carrier set off in another calculation, so it is probably unstable at 0 K, and these numbers are for the undistorted form.", "Charges from +1 to −1 were calculated, in a supercell of 66 atoms whose images lie 9.8 Å apart. There, at one mean-value k-point, away from Γ, VASP relaxed ten defect structures with PBEsol, and then, with r²SCAN, the best at each charge that the defect held. A relaxation stops, often at its first step in the second functional, once it is predicted to gain under 4 meV more in the first or 8 meV in the second, and that gain is counted. One that runs out of steps may have up to 50 meV left. The size correction (after Kumagai and Oba) uses a static permittivity of 12 to 43 by axis. Of three sites it is on the one that is lowest at a charge of +1, by 0.21 and 1.02 eV in PBEsol. Its other charges were started only there, and on another site its levels may differ.", "VASP then ran HSE06 on three of the defect's structures and on the perfect cell, with the atoms held. Those are the states that were stable in r²SCAN or might become so, and the hybrid hasn't tested any other charge. The valence-band top is the perfect cell's highest level, moved by r²SCAN's step from its k-point to the true top, and the gap of 6.3 eV is HSE06's by our DFT code.", "The study in r²SCAN has these doubts. At a charge of −1, but for the move of the conduction-band bottom to HSE06's, electrons are bound hardly more deeply than in the perfect crystal, if at all, and may lie on the host. So that charge isn't counted. Whether a charge more negative than +1 is stable isn't known, since that turns on an energy that this method can't give. The hybrid ran only on its structures, so a level beside a charge of −1 isn't settled here either.", "As the Fermi level rises through the gap, the defect's charge seems to go from +1 to −1. (+1/−1) isn't settled, and came out 4.95 eV above the valence-band top and 1.39 eV below the conduction-band bottom. It takes more than one electron at once (negative U), and there the charge 0 lies 0.76 eV higher.", "Counting from the valence-band top, the study from r²SCAN's energies, in the same gap, has (+1/−1) at 4.69 eV. Not all of that study's levels are settled.", "At a charge of +1, it has 2 Ge at 2.30 Å, 2 O at 2.69 to 2.74 Å and 1 Sc at 3.11 Å, where O had 2 Ge at 1.72 Å and 2 O at 2.70 to 2.77 Å, and lies 0.6 Å off the site. At a charge of −1, it has 2 Ge at 2.23 to 2.55 Å, 2 O at 2.67 Å and 1 Sc at 2.80 Å, where O had 2 Ge at 1.72 Å and 2 O at 2.70 to 2.77 Å, and lies 0.9 Å off the site, and one O atom has moved 1.6 Å away from the defect's site.", "HSE06 often makes so wide a gap too narrow, by a few tenths of an eV or, in the widest, by over 2 eV, so levels may lie further from one edge or both than is given, and one just inside the true gap may be missed.", "The remaining notes are on the crystal's structure and ground state.", "The crystal lies 11 meV per atom above another structure of this formula, one from the Materials Project in space group Fd-3m."]}, "run_times": {"this_property": ["Our DFT code, r²SCAN single point (11 atoms, 80 k-points): 5 s on 4 vCPUs (AMD EPYC).", "Our DFT code, HSE06 single point with band energies (11 atoms, 48 k-points, bands at 2 k-points): 27 s on 16 vCPUs (AMD EPYC).", "Our DFT code, r²SCAN single point with band energies (11 atoms, 144 k-points, bands at 4 k-points): 7 s on 4 vCPUs (AMD EPYC).", "Our DFT code, r²SCAN DFPT Γ-point phonons, permittivity and Born charges with their ground state (11 atoms, 80 k-points, further k-points of its own for the field's response): 20 s on 16 vCPUs (AMD EPYC).", "pydefect, finite-size charge corrections, 11 runs: 2 to 3 s each on 4 vCPUs (AMD EPYC), summing to 26 s.", "Its runs, timed or not, include those on the perfect crystal, and the semilocal search for the defect's structures."]}}